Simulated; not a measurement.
{"formula": "RbZnVF6", "space_group": "Imma", "property": "band gap", "method": {"name": "HSE06, without phonons or spin–orbit coupling", "program": "dft", "known_error": "In our tests on 44 magnetic insulators of 3d metals, HSE06 missed the measured gap, mostly an edge of absorption, by 0.7 eV on average, and was usually too wide."}, "notes": ["Excitations within a partly filled d shell can absorb light far below this gap.", "Coordinates of k are in the reciprocal axes of the conventional cell.", "The remaining notes are on the crystal's structure and ground state.", "r²SCAN+U can choose the wrong magnetic order, or give one to a crystal that really has none."], "caution": "The crystal's structure or ground state is in some doubt; see the notes after the results.", "values": {"band_gap_eV": 3.69, "gap_type": "indirect, but nearly direct", "valence_top_at": "Γ", "conduction_bottom_at": "zone-boundary point k = (0, 0, 1)", "least_direct_gap_eV": 3.72, "least_direct_gap_at": "Γ", "sizes_of_the_largest_moments_within_atomic_spheres_μB": {"V": 1.53}}, "structure": {"cell": {"a": 7.196, "b": 7.454, "c": 10.348}, "sites": [["Rb", "4e", 0, 0.25, 0.6135], ["Zn", "4c", 0.25, 0.25, 0.25], ["V", "4a", 0, 0, 0], ["F", "4e", 0, 0.25, 0.3264], ["F", "4e", 0, 0.25, 0.9334], ["F", "16j", 0.1914, 0.0476, 0.1233]], "relaxed_in": "r²SCAN+U (U = 1 eV on V)", "starting_structure": "a calculated one from the Alexandria database"}, "ground_state": {"method": "r²SCAN+U", "program": "dft", "energy_above_hull_meV_per_atom": 16, "band_gap_eV": 1.88, "magnetic_order": "antiferromagnetic"}, "notes_on_the_results": {"notes": ["The remaining notes are on the crystal's structure and ground state.", "The crystal lies 16 meV per atom above another structure of this formula, one built by analogy with a form of RbCuVF₆, in space group Pnma."]}, "run_times": {"this_property": ["HSE06 single point with band energies (18 atoms, 3×3×3 k-mesh, bands at 5 k-points, spin-polarised): 57 s on 16 vCPUs (AMD EPYC)."]}}